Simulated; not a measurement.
{"title": "Cl* + H* → HCl(g), at two top atoms that face each other across a trough (Al–Cl and As–H) on AlAs(110)", "sort": "recombinative desorption", "process": "epitaxy on AlAs from the vapour, or its doping, pretreatment or contamination", "equation": "Cl* + H* → HCl(g)", "surface": "AlAs(110): unreconstructed, and the face of cleavage rather than the usual one of growth. It is clean but for the reacting site. The site is two top atoms that face each other across a trough (Al and As), of which the first bears Cl and the second H. In the equation, * marks a group on the surface.", "series": [{"series": "recombinative desorption, as the reaction changes (crystal: AlAs; face: (110); cover of the other sites: none; site: two top atoms that face each other across a trough)", "what_changes": "the reaction", "here": "Cl* + H* → HCl(g), at two top atoms that face each other across a trough (Al–Cl and As–H)"}, {"series": "recombinative desorption, as the crystal changes (reaction: Cl* + H* → HCl(g); face: (110); cover of the other sites: none; site: two top atoms that face each other across a trough)", "what_changes": "the crystal", "here": "AlAs, at two top atoms that face each other across a trough (Al–Cl and As–H)"}, {"series": "recombinative desorption, as the site changes (reaction: Cl* + H* → HCl(g); crystal: AlAs; face: (110); cover of the other sites: none)", "what_changes": "the site", "here": "at two top atoms that face each other across a trough (Al–Cl and As–H)"}], "method": {"slab": "The slab has 5 atomic layers, and was built at the bulk's r²SCAN+rVV10 lattice constants. Its lowest layer is held, as is the underside's ending of H. The top's reconstruction and cover were chosen, and weren't tested against others. For this record DFT relaxed all but the 24 held atoms of the slab's 74 (Al₃₀As₃₀H₁₃Cl), in a periodic cell of 12.02 by 11.33 Å at 90° (1.36 nm²) that is 22.5 Å high. Any DFT that went into making the slab beforehand, as for its lattice constants, was done in our DFT code, another plane-wave PAW code.", "dft": "Plane-wave PAW DFT in VASP 6.6.1, with a cutoff of 500 eV, a 2×2 mesh of k-points shifted from Γ by 0.5 and 0.5 of a step, Gaussian smearing of 0.02 eV and a dipole correction. Each gas is one molecule in a box, at the same cutoff. The PAW datasets are VASP's Al, As_d, Cl_h and H_GW, whose projectors are applied in real space on slabs. Structures were converged on r²SCAN+rVV10's own forces, to 0.03 eV/Å unless a doubt says otherwise, by our optimiser, in which a learned potential only chooses the next point. Each energy is then a single point from a fresh start, with its total moment held at a whole number. Where a closed shell on a slab had orbitals that polarise easily, or a narrow gap, a start with opposed moments was tried too, and a triplet if that won, if the gap was narrow or, in r²SCAN+rVV10, if one atom had filled and empty levels close together. A molecule with a small gap was tried at other total moments. Other methods began from r²SCAN+rVV10's moments, and on a slab kept an open shell's total. The lowest state is given, and that search can miss a lower one. The values in HSE06-D3(BJ), rev-vdW-DF2 and RPBE are such single points on r²SCAN+rVV10's structures, and not those methods' own minima or saddles. RPBE has no dispersion term, so can put a state that dispersion binds, as it does a large adsorbed molecule, far too high. Short launches in RPBE start each run, seed its spins, and print the charges of r²SCAN+rVV10's orbitals, which they then hold still. Their energies and forces, of which VASP can warn, aren't used.", "search": "Paths were searched with the potential PET-MAD (PET-MAD-S 1.6, learned from r²SCAN without spin), with D3(BJ) added. From 1 choice of reacting atoms it relaxed 80 poses with the bonds half made, tried to climb from 1 of them to saddles, and drove the bonds from 10 other starts, and found 10 paths, repeats included. One of the lowest paths was then tried in DFT. A lower path, or another reaction altogether, may exist.", "zero_point_terms": "They are harmonic, from the vibrations of 10 atoms at and around the reacting bonds, with all the others held. Each is for r²SCAN+rVV10's own states, and needn't suit a method whose value is between others. DFT's are from central differences of 0.03 Å, which soften the turning of an X–H, so that a free H₂'s or HF's reads up to about 200i cm⁻¹. "}, "known_errors": ["This sort of step missed our check against measurements. Against 6 measured barriers to the desorption of H₂ from Si, Ge and diamond, and of HCl and HBr from Ge, with zero-point terms added and the lowest of our mechanisms for each, r²SCAN+rVV10 was off by 0.33 eV on average (15% of their mean size), and too high in 4. On the same structures the error was 0.34 eV (15%) in HSE06-D3(BJ), 0.43 eV (19%) in rev-vdW-DF2, 0.49 eV (21%) in RPBE. Of 8 differences over 0.3 eV between those cases, r²SCAN+rVV10 had the right sign in 8, and was off by 0.63 eV (39%) on average. Most of the references rest on desorption peaks with an assumed prefactor, and are uncertain by about 15%. The largest misses, on diamond, are each for one mechanism. These checks, and any counts of repeated searches, are from calculations in our DFT code, another code. On our DFT code's structures for 81 cases, VASP's barriers and energies differed from that code's by a mean 0.016 eV in r²SCAN+rVV10 (1.4% of their mean size), by 0.009 eV or less in HSE06-D3(BJ) and RPBE (under 1%), and by 0.031 eV in rev-vdW-DF2 (3%). In the 38 quickest of 64 cases that were repeated whole, r²SCAN+rVV10's values differed by a median 0.013 eV (1%). But three of those searches ended with another path or site, and had values up to fourfold, or 1.5 eV, apart.", "In 94 random steps of this kind, a second search with two to four times the tries found a path more than 0.1 eV lower, or one with no barrier, in 6, where barriers averaged 1.0 eV. Six slower ones hadn't ended, and neither search can find a mechanism that wasn't among its routes.", "In our DFT code, a finer k-mesh moved barriers and reaction energies by under 0.01 eV on average (under 1%), and by 0.17 eV at most.", "Energies are electronic ones, extrapolated to no smearing, with no zero-point, thermal or entropy terms and no spin–orbit coupling. They hold for this slab and coverage, and the slab's size wasn't varied for this case."], "reacting_bonds": {"site_and_mechanism": "the two groups join and leave", "bonds_to_form": ["Cl74–H73"], "bonds_to_break": ["As10–H73"], "bonds_free_to_break_or_stay": ["Al8–Cl74"]}, "outcome": "No saddle was found. The atoms were dragged into the product's bonding, and fell out of it when they were let go. So as far as it was followed, the step needs only the rise to the products apart. The rest of the way to the gas wasn't calculated.", "values": [{"quantity": "rise with no saddle", "definition": "The energy of the products apart less that of the surface before the step. r²SCAN+rVV10 found no saddle on the way. The other methods didn't test for one.", "eV": {"r²SCAN+rVV10": 1.53, "HSE06-D3(BJ)": 1.53, "rev-vdW-DF2": 1.41, "RPBE": 0.96}, "agreement": "The slab's 3 methods with dispersion span 0.12 eV, or 8% of r²SCAN+rVV10's value.", "zero_point_term_to_add_eV": {"r²SCAN+rVV10": -0.06}}, {"quantity": "reaction energy", "definition": "The energy of the products apart less that of the surface before the step. It's negative where the step releases energy. The surface after is the lowest of 2 relaxed forms.", "eV": {"r²SCAN+rVV10": 1.53, "HSE06-D3(BJ)": 1.53, "rev-vdW-DF2": 1.41, "RPBE": 0.96}, "agreement": "The slab's 3 methods with dispersion agree on the sign, and span 0.12 eV, or 8% of r²SCAN+rVV10's value. RPBE, without dispersion, has the same sign as r²SCAN+rVV10.", "zero_point_term_to_add_eV": {"r²SCAN+rVV10": -0.06}}], "notes": ["HSE06-D3(BJ)'s exact exchange is on VASP's coarser grid (PRECFOCK = Fast). "], "states": {"about": "All of these are r²SCAN+rVV10's, unless a key names another method. An atom's number is its place in the cell, and a bonded neighbour is any atom within about 1.3 times the sum of the covalent radii, which at a saddle can be a mere contact. Energies count from the surface before the step, with any arriving gas far away. Stiff vibrations are the harmonic ones above 1300 cm⁻¹, of the atoms around the reacting bonds alone. A slab's gap and edges are those of the whole thin slab at its k-points, surface states and underside included, so they aren't the material's own. Those points omit Γ, so they can overstate even the slab's gap, and serve only to compare states. Where a molecule has no bound empty level, its LUMO is a state of its box. The dipole is the whole cell's, and is positive where its positive end is on top. Bader's charges are from VASP's smooth valence density, in basins that critic2 found, and in tests lay up to 0.23 e from those of our DFT code (about 6% of Si's, and 10% of H's). ", "in_order": [{"state": "the surface before the step", "is": "a minimum", "energy_eV": 0.0, "lengths_Å": {"Cl74–H73": 2.94, "As10–H73": 1.5, "Al8–Cl74": 2.15}, "stiff_vibrations_per_cm": [2218], "bonded_neighbours_Å": {"Al8": "Cl74 2.15, As4 2.47, As5 2.48, As20 2.49", "As10": "H73 1.50, Al1 2.46, Al2 2.46, Al22 2.52", "H73": "As10 1.50", "Cl74": "Al8 2.15"}, "bader_charges_e": {"Al8": 2.09, "As10": -1.2, "H73": -0.15, "Cl74": -0.83}, "gap_eV": {"r²SCAN+rVV10": 1.79, "HSE06-D3(BJ)": 2.16}, "band_edges_from_the_vacuum_eV": {"r²SCAN+rVV10": {"highest_filled": -5.89, "lowest_empty": -4.1}, "HSE06-D3(BJ)": {"highest_filled": -6.09, "lowest_empty": -3.93}}, "dipole_e_Å": -0.1}, {"state": "the path's start", "is": "a minimum", "energy_eV": 0.0, "lengths_Å": {"Cl74–H73": 2.93, "As10–H73": 1.51, "Al8–Cl74": 2.15}}, {"state": "the path's end", "is": "no minimum, but the point to which the atoms were dragged", "energy_eV": 1.35, "lengths_Å": {"Cl74–H73": 1.28, "As10–H73": 3.38, "Al8–Cl74": 4.2}}, {"state": "the surface after the step", "is": "a minimum", "bonded_neighbours_Å": {"Al8": "As5 2.41, As4 2.41, As20 2.41", "As10": "Al1 2.41, Al2 2.41, Al22 2.46"}, "bader_charges_e": {"Al8": 1.88, "As10": -1.83}, "gap_eV": {"r²SCAN+rVV10": 1.85, "HSE06-D3(BJ)": 2.2}, "band_edges_from_the_vacuum_eV": {"r²SCAN+rVV10": {"highest_filled": -5.81, "lowest_empty": -3.96}, "HSE06-D3(BJ)": {"highest_filled": -6.0, "lowest_empty": -3.79}}, "dipole_e_Å": 0.07}, {"state": "the leaving gas", "is": "a molecule of HCl", "lengths_Å": {"Cl74–H73": 1.28}, "stiff_vibrations_per_cm": [2968], "bonded_neighbours_Å": {"H73": "Cl74 1.28", "Cl74": "H73 1.28"}, "bader_charges_e": {"H73": 0.28, "Cl74": -0.28}, "homo_lumo_gap_eV": {"r²SCAN+rVV10": 7.8, "HSE06-D3(BJ)": 8.31}}]}, "structures": {"about": "Positions in Å of the reacting groups and the atoms that hold them, with the vacuum along +z. The slab is periodic in its plane, so two bonded atoms may be printed a cell apart. The minima and saddles are r²SCAN+rVV10's.", "the path's start": "Al1 -0.20 10.96 14.82; Al2 4.23 10.96 14.83; As4 2.01 3.97 15.51; As5 5.97 4.00 15.51; Al8 3.97 5.45 15.32; As10 2.01 9.95 15.16; As20 4.02 6.95 13.33; Al22 2.04 8.34 13.21; H73 2.03 8.99 16.32; Cl74 3.88 6.81 16.98", "the surface after the step": "Al1 0.00 10.84 14.83; Al2 4.01 10.84 14.83; As4 2.00 4.01 15.50; As5 6.01 4.01 15.50; Al8 4.01 5.18 14.83; As10 2.00 9.67 15.50; As20 4.01 7.03 13.28; Al22 2.00 8.45 13.37"}, "run_times": ["relaxations with the learned potential PET-MAD and D3(BJ) (74 atoms): 22 s on 8 vCPUs (Intel Xeon).", "search for the step's paths with the learned potential PET-MAD and D3(BJ) (74 atoms): 295 s on 16 vCPUs (AMD EPYC).", "r²SCAN+rVV10 relaxation in VASP, with the learned potential PET-MAD choosing the steps, 3 runs (72 to 74 atoms): 343 to 697 s each on 32 vCPUs (AMD EPYC, Intel Xeon).", "r²SCAN+rVV10 single point in VASP, after a rough start in RPBE, 6 runs (72 to 74 atoms): 373 to 1,278 s each on 32 vCPUs (AMD EPYC, Intel Xeon).", "r²SCAN+rVV10 search for saddles and their ends in VASP, with the learned potential PET-MAD choosing the steps (74 atoms): 9,810 s on 32 vCPUs (Intel Xeon).", "r²SCAN+rVV10 relaxation of a molecule in VASP, with the learned potential PET-MAD choosing the steps (2 atoms): 57 s on 8 vCPUs (AMD EPYC).", "r²SCAN+rVV10 single point of a molecule in VASP, after a rough start in RPBE (2 atoms): 86 s on 8 vCPUs (AMD EPYC).", "rev-vdW-DF2 single point of a molecule in VASP, after a rough start in RPBE (2 atoms): 32 s on 8 vCPUs (AMD EPYC).", "RPBE single point of a molecule in VASP, after a rough start in RPBE (2 atoms): 12 s on 8 vCPUs (Intel Xeon).", "HSE06-D3(BJ) single point of a molecule in VASP, after a rough start in RPBE (2 atoms): 28 s on 8 vCPUs (Intel Xeon).", "rev-vdW-DF2 single point in VASP, after a rough start in RPBE, 2 runs (72 to 74 atoms): 483 to 951 s each on 32 vCPUs (AMD EPYC, Intel Xeon).", "RPBE single point in VASP, after a rough start in RPBE, 2 runs (72 to 74 atoms): 323 to 498 s each on 32 vCPUs (AMD EPYC).", "HSE06-D3(BJ) single point in VASP, after a rough start in RPBE, 2 runs (72 to 74 atoms): 1,775 to 9,733 s each on 32 vCPUs (Intel Xeon).", "r²SCAN+rVV10 force constants by finite differences in VASP, 2 runs (72 to 74 atoms): 4,558 to 6,584 s each on 32 vCPUs (AMD EPYC).", "r²SCAN+rVV10 force constants by finite differences in VASP (2 atoms): 259 s on 8 vCPUs (AMD EPYC)."]}